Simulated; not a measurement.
{"formula": "CrPd4Au3", "space_group": "Pmma", "property": "magnetic ground state among collinear orders", "method": {"name": "r²SCAN", "program": "dft", "known_error": "On metals of V to Ni other than oxides and halides in our tests, it told rightly whether a magnet has a net moment or is an antiferromagnet in 82 of 96, made strong magnets' net moments 14% too large on average, and gave moments to 13 of 22 that have no magnetic order. Its competing phases and elements may have used any of our builds. Put on one zero, their energies agreed within 0.13 meV per atom in nine of ten, but about one magnetic run in fifty ended in another state."}, "notes": ["The moments are spins alone, and a site's is that within a sphere whose radius is about 0.4 of its atom's shortest bond.", "The values with spin–orbit coupling rest on a further run, with no atom moved and the spins started along c. All the others leave it out.", "r²SCAN puts the magnetic metals Cr, Fe and Co too low in energy beside many of their compounds, so one that has been made can seem unstable, most of all where that element is among its competing phases.", "Plain r²SCAN's moments in the antiferromagnetic metals that we tested were about right where the measured ones are large, but 1 to 2 μB too high where those are about 2 μB or less. Plain r²SCAN also gives moments, small or large, to many metals that have no magnetic order."], "caution": "Some of these results are doubtful; see the notes after them.", "structure": {"cell": {"a": 9.193, "b": 5.8, "c": 4.766}, "sites": [["Cr", "2a", 0, 0, 0], ["Pd", "4h", 0, 0.2439, 0.5], ["Pd", "4k", 0.25, 0.2454, 0.1377], ["Au", "2b", 0, 0.5, 0], ["Au", "2e", 0.25, 0, 0.6377], ["Au", "2f", 0.25, 0.5, 0.6361]], "relaxed_in": "r²SCAN", "starting_structure": "a calculated one from the Alexandria database"}, "values": {"magnetic_order": "antiferromagnetic", "kind_of_order_is_decided_in_this_method": true, "net_moment_μB_per_formula_unit": 0.0, "site_moments_μB": {"Cr": [3.54, -3.54]}, "with_spin_orbit": {"sizes_of_spin_moments_μB": {"Cr": 3.54}}, "without_it_on_the_same_k_points": {"sizes_of_spin_moments_μB": {"Cr": 3.54}}, "list_of_orders": [{"order": "the ground state's order (spins opposed in all of the Cr–Cr pairs at 4.61 Å, all at 4.79 Å and all at 5.77 Å)", "energy_meV_per_magnetic_atom": -44}, {"order": "spins opposed in all of the Cr–Cr pairs at 4.61 Å, none at 4.79 Å and all at 5.77 Å", "energy_meV_per_magnetic_atom": -31}, {"order": "spins opposed in all of the Cr–Cr pairs at 4.61 Å, all at 4.79 Å and none at 5.77 Å", "energy_meV_per_magnetic_atom": -30}, {"order": "spins opposed in half of the Cr–Cr pairs at 4.61 Å, all at 4.79 Å and all at 5.77 Å", "energy_meV_per_magnetic_atom": -28}, {"order": "parallel spins", "energy_meV_per_magnetic_atom": 0}]}, "ground_state": {"method": "r²SCAN", "program": "dft", "energy_above_hull_meV_per_atom": 27}, "notes_on_the_results": {"notes": ["By their coarse meshes of k-points, the list's energies can be several meV off.", "Spins are opposed in all of the Cr–Cr pairs at 4.60 Å and in all at 4.77 Å.", "This is the lowest state found from 12 collinear starts. The list's distances and energies, per Cr, are from rougher runs with fewer k-points, on the structure relaxed from parallel spins. With the two compared states relaxed and with the full k-points, this state lies 43 meV per Cr below parallel spins. The list leaves out further states, from −28 up."]}}